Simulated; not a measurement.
{"formula": "HfTaFe4", "space_group": "F-43m", "property": "optical response and colour of a metal", "method": {"name": "r²SCAN", "program": "dft", "known_error": "In our tests on 21 metals, its reflectance near 633 nm missed the measured one by 4 percentage points in the median, but by 19 to 28 in copper, TiN and AuAl₂, and in an earlier test by 38 in VN."}, "notes": ["The spectrum is that of independent particles, without local fields or spin–orbit coupling. The free electrons' damping isn't calculated, but taken as 0.1 eV. The transitions between bands are smeared by 0.1 eV, and their lifetimes, which would smooth peaks and dips, are left out.", "A reflectance is a flat surface's at normal incidence, and the colour is that of its mirror reflection in daylight. They and ε are means over polarisations. The film is free-standing and has that mean ε, and the sunlight is AM1.5G. The sphere is far smaller than the wavelength, and a value for a range is a mean over photon energy.", "These are the figures of the magnetic order that is given, and can change much with that order. The plasma energy and colour can be far off if the moments are false.", "The lowest plasmon is taken as the first energy at which ε₁ rises through zero with an ε₂ under 2, or under 5 if that zero is sharp. The strongest peak of energy loss can lie far higher. Over 8 eV ε₁ often grazes zero, so the plasmon can be many eV wide, and another zero could have counted. Its energy hasn't been tested against measurement.", "The remaining notes are on the crystal's structure and ground state.", "r²SCAN puts the magnetic metals Cr, Fe and Co too low in energy beside many of their compounds, so one that has been made can seem unstable, most of all where that element is among its competing phases.", "r²SCAN can give a metal moments that are too large, or that the real one lacks, and can choose the wrong order."], "structure": {"cell": {"a": 6.938}, "sites": [["Hf", "4a", 0, 0, 0], ["Ta", "4c", 0.25, 0.25, 0.25], ["Fe", "16e", 0.6248, 0.6248, 0.6248]], "relaxed_in": "r²SCAN", "starting_structure": "a calculated one from the Alexandria database"}, "values": {"unscreened_plasma_energy_of_free_electrons_eV": 3.58, "lowest_plasmon_eV": 19.83, "interband_onset_eV": null, "reflectance_percent": {"450 nm": 57, "550 nm": 59, "633 nm": 62, "650 nm": 62}, "permittivity_at_633_nm": {"ε1": 1.8, "ε2": 36}, "interband_ε2": {"0.5 eV": 44, "0.75 eV": 31, "1 eV": 30, "1.25 eV": 32, "1.5 eV": 34, "2 eV": 34, "3 eV": 17, "5 eV": 9.0}, "colour_CIELAB": {"L*": 82, "a*": 0, "b*": 2, "C*": 2}, "sunlight_absorbed_by_an_opaque_piece_percent": 41, "daylight_through_a_10_nm_film_percent": 14, "absorption_of_a_small_sphere_in_water_um2_per_um3": {"400 to 700 nm": 11, "700 to 1350 nm": 3.3}, "mean_interband_ε2_from_800_to_2500_nm": 33}, "ground_state": {"method": "r²SCAN", "program": "dft", "energy_above_hull_meV_per_atom": 12, "magnetic_order": "ferrimagnetic"}, "notes_on_the_results": {"notes": ["The mean ε₁ first rises through zero at 0.67 eV, but with an ε₂ of 37 that is too damped to count as a plasmon. The lowest zero that is sharp, or has little loss, is the plasmon at 19.83 eV.", "Up to 8 eV, the mean ε₂ of the transitions between bands has a local peak of 38 at 1.8 eV. It is already over 1 at 0.3 eV, the lowest energy that is looked at, so no onset is given. A clear window, in which it stays under 1 just above the plasmon, is looked for only where the plasmon lies under 5 eV.", "The absorption of a small sphere of it in water has no strong, clear peak between 0.5 and 5 eV, but rises to 59 μm² per μm³ by 5 eV. The sphere's plasmon needs ε₁ near −3.5 and a small ε₂."]}, "run_times": {"this_property": ["r²SCAN single point with independent-particle optics (6 atoms, 1,024 k-points, 115 bands, k·p interpolation between the k-points, spin-polarised): 89 s on 4 vCPUs (AMD EPYC)."]}}